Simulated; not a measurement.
{"formula": "La2ScGaO6", "space_group": "P2_1/c", "property": "electric field gradients and quadrupole couplings", "method": {"name": "r²SCAN", "program": "dft", "known_error": "In our tests on 74 crystals, 83 quadrupole couplings of various elements lay typically 10% from the measured ones, and within 25% four times in five, though small ones can be far off."}, "notes": ["The gradients are for atoms at rest. Vzz is the tensor's principal value of largest size. A coupling is the size of eQVzz/h, for the isotope's tabulated quadrupole moment Q (Stone, IAEA, INDC(NDS)-0833, 2021). A site's number counts its element's sites in the structure's order.", "The remaining notes are on the crystal's structure and ground state.", "The gap in r²SCAN is typically 20 to 30% too narrow, by our tests."], "caution": "Some of these results are doubtful; see the notes after them.", "values": {"sites": {"La": {"Vzz_1e21_V_per_m2": -12.0, "asymmetry": 0.26, "isotope": "139La", "quadrupole_coupling_size_MHz": 59.6, "highest_NQR_line_MHz": 12.7}, "Sc": {"Vzz_1e21_V_per_m2": -0.52, "asymmetry": 0.63, "isotope": "45Sc", "quadrupole_coupling_size_MHz": 2.78, "highest_NQR_line_MHz": 0.571}, "Ga": {"Vzz_1e21_V_per_m2": -0.75, "asymmetry": 0.39, "Vzz_axis": "at 13° to its shortest bond (to O)", "isotope": "69Ga", "quadrupole_coupling_size_MHz": 3.11, "highest_NQR_line_MHz": 1.59}, "O1": {"Vzz_1e21_V_per_m2": 2.66, "asymmetry": 0.65, "isotope": "17O", "quadrupole_coupling_size_MHz": 1.65, "highest_NQR_line_MHz": 0.462}, "O2": {"Vzz_1e21_V_per_m2": 2.52, "asymmetry": 0.94, "isotope": "17O", "quadrupole_coupling_size_MHz": 1.56, "highest_NQR_line_MHz": 0.416}, "O3": {"Vzz_1e21_V_per_m2": -2.46, "asymmetry": 0.98, "isotope": "17O", "quadrupole_coupling_size_MHz": 1.53, "highest_NQR_line_MHz": 0.405}}}, "structure": {"cell": {"a": 5.601, "b": 5.644, "c": 9.705, "beta": 125.02}, "sites": [["La", "4e", 0.2592, 0.0345, 0.7507], ["Sc", "2a", 0, 0, 0], ["Ga", "2d", 0.5, 0, 0.5], ["O", "4e", 0.1731, 0.0193, 0.2559], ["O", "4e", 0.2643, 0.7078, 0.0441], ["O", "4e", 0.3374, 0.2181, 0.0444]], "relaxed_in": "r²SCAN", "starting_structure": "a calculated one from the Alexandria database"}, "ground_state": {"method": "r²SCAN", "program": "dft", "energy_above_hull_meV_per_atom": 9, "magnetic_order": "none"}, "notes_on_the_results": {"notes": ["By Löwdin's projections, Ga's p orbital along the axis of Vzz holds 0.47 electrons, and the two across it 0.47 each on average. These counts move charge from anions to cations, so they compare only between sites with like neighbours, and to about 0.03 electron. In our tests an imbalance of under 0.2 electron followed the gradient poorly.", "Where the asymmetry is near 1, Vzz's sign and axis say little."]}, "run_times": {"this_property": ["r²SCAN single point with electric field gradients (20 atoms, 150 k-points): 9 s on 16 vCPUs (AMD EPYC).", "r²SCAN single point (20 atoms, 150 k-points): 18 s on 16 vCPUs (AMD EPYC).", "Together these used 7.2 vCPU-minutes."]}}